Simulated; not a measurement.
{"formula": "BaSrBi2O6", "space_group": "P2_1", "property": "spin–orbit splittings at the band edges", "method": {"name": "r²SCAN with spin–orbit coupling", "program": "dft", "known_error": "In our tests on 11 semiconductors with no atom heavier than tellurium, r²SCAN's split-off energies were typically 5% under the measured ones (in Carrier and Wei, arXiv:cond-mat/0403409), while its gaps are usually too narrow, and its spin splittings have had only one test against measurement (Sakano et al., arXiv:1205.3005)."}, "notes": ["The bands, and so the gap, were made self-consistent with spin–orbit coupling, with no atom moved.", "Coordinates of k are in the reciprocal axes of the conventional cell.", "The remaining notes are on the crystal's structure and ground state.", "With spin–orbit coupling a gap in r²SCAN is usually too narrow, so it needn't be nearer the real one than the gap without."], "caution": "Some of these results are doubtful; see the notes after them.", "values": {"r²SCAN_gap_without_the_coupling_eV": 0.72, "r²SCAN_gap_with_the_coupling_eV": 0.59, "valence_top_at": "near k = (0.5, 0.49, −0.47)", "conduction_bottom_at": "near k = (0.47, 0, −0.47)", "valence_spin_splitting_meV": 3, "conduction_spin_splitting_meV": 76, "conduction_spin_splitting_coefficient_α_eV_Å": 0.99}, "structure": {"cell": {"a": 6.044, "b": 6.135, "c": 8.67, "beta": 90.56}, "sites": [["Ba", "2a", 0.2417, 0, 0.0014], ["Sr", "2a", 0.2616, 0.9242, 0.5], ["Bi", "2a", 0.2472, 0.4691, 0.2604], ["Bi", "2a", 0.2482, 0.4681, 0.7407], ["O", "2a", 0.0378, 0.7737, 0.7784], ["O", "2a", 0.0523, 0.7549, 0.2186], ["O", "2a", 0.1491, 0.5071, 0.4962], ["O", "2a", 0.3175, 0.4534, 0.0224], ["O", "2a", 0.4436, 0.193, 0.3128], ["O", "2a", 0.4763, 0.1717, 0.6884]], "relaxed_in": "r²SCAN", "starting_structure": "a guess, made by putting other elements into another crystal's structure, and relaxing or resizing it with learned potentials"}, "ground_state": {"method": "r²SCAN", "program": "dft", "energy_above_hull_meV_per_atom": 4, "magnetic_order": "none"}, "notes_on_the_results": {"notes": ["r²SCAN's gap with the coupling, 0.59 eV, is well under HSE06's with spin–orbit coupling, 1.02, which can make the spin splittings many times too large.", "Without the coupling, neither edge is a threefold level that lies clear of the other bands, so no split-off energy is given.", "Spins at the valence edge: the band's two branches lie 2.8 meV apart. The edge lies 0.025 Å⁻¹ from the zone-boundary point k = (0.5, 0.5, −0.5), where time reversal makes them meet, and 2.1 meV higher than the band there. At that point the level is fourfold, or nearly, so no one linear coefficient describes it. In the directions that were tried, a step of 0.004 Å⁻¹ parts the two levels nearest the gap as an α of up to 0.27 eV Å would, which doesn't count.", "Spins at the conduction edge: the band's two branches lie 76 meV apart. The edge lies 0.039 Å⁻¹ from the zone-boundary point k = (0.5, 0, −0.5), where time reversal makes them meet, and 19 meV lower than the band there. Near that point they part by 2αk, with a linear coefficient α of 0.99 eV Å along [3 0 −1], 0.20 roughly along [2 0 3], and next to nothing at right angles to both. The spins keep mostly to one axis, along [1 0 0]. Their component along it makes up 100% of their squared length, with each direction of k weighted by its splitting squared. But the spin–orbit field that splits the branches keeps less to one axis than the spins do, since they follow it more fully along some axes than along others. The field's share, which is the largest α² over the sum of α² along α's three principal axes, is 96%, and counts as the overall share. Rashba's pattern makes up 12% of the spins' squared length, with the same weights.", "The remaining notes are on the crystal's structure and ground state.", "At its size, the gap in r²SCAN is typically 20 to 40% too narrow, by our tests, and can be under half the real one."]}, "run_times": {"this_property": ["r²SCAN+SOC single point with band energies (20 atoms, 60 k-points, with a search for the band edges over many further k-points): 9.1 min on 16 vCPUs (AMD EPYC)."]}}